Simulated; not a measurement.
{"formula": "Ca4RhAg", "space_group": "C2/c", "property": "orbital make-up of the electronic states", "method": {"name": "r²SCAN, with Löwdin's projections of the states", "program": "our DFT code", "known_error": "In our tests on 61 crystals, our DFT code and VASP agreed within 0.05 eV on a centre and 1 point on a share nine times in ten, but another choice of orbitals often changes a share by 10 to 60% of itself, and typically moves a centre by 0.1 eV, or by 0.3 for an early metal's d and 0.7 for a metal's p."}, "notes": ["Our DFT code projects the states on free atoms' orbitals, made orthogonal by Löwdin's method, and our own script averages over energy, so counts and shares are approximate.", "A shell's centre is the mean energy of the middle 80% of its filled states, over all its element's atoms, and its marks are the means around their 10% and 90% points. Its count includes its share of the bonds, so a formally empty shell has one too.", "Energies are from the Fermi level, and states are counted down to −12 eV. A shell may have gaps between its marks, so its centre is a mean and needn't be a level. Weight in a distant band can pull a mark far out, and the centre too.", "Densities of states are of both spins, and are converged to about 5%, except beside narrow peaks and in dips. Those at the Fermi level are averaged over about 0.1 eV, so beside a steep edge they take in its tail.", "The empty d shell of Ca is projected on for the shares, and not for the counts.", "The d shell of Ca is wide enough to take in part of the neighbours' states, so its weight at the Fermi level can be too high."], "caution": "Some of these results are doubtful; see the notes after them.", "values": {"filled_shells": {"Rh 4d": {"electrons_per_atom": 9.0, "centre_eV": -1.95, "lower_mark_eV": -2.4, "upper_mark_eV": -1.2}, "Ag 4d": {"electrons_per_atom": 9.9, "centre_eV": -5.08, "lower_mark_eV": -5.2, "upper_mark_eV": -5.0}}, "states_at_the_fermi_level_per_eV_per_atom": 0.55, "mean_states_per_eV_per_atom_in_ranges_from_the_fermi_level": {"−1.5 to 0 eV": 0.6, "−0.3 to 0 eV": 0.49, "0 to 0.3 eV": 0.55, "0 to 1.5 eV": 0.82}, "shares_at_the_fermi_level_percent": {"Ca 3d": 50, "Rh 4d": 6, "Ag 4d": 1, "the rest": 44}, "states_at_the_fermi_level_per_eV_per_atom_of_its_element": {"Ca 3d": 0.41, "Rh 4d": 0.18, "Ag 4d": 0.022}}, "structure": {"cell": {"a": 9.346, "b": 13.703, "c": 6.463, "beta": 122.2}, "sites": [["Ca", "8f", 0.1176, 0.1711, 0.0898], ["Ca", "8f", 0.2111, 0.4386, 0.2854], ["Rh", "4e", 0, 0.0008, 0.25], ["Ag", "4e", 0, 0.6369, 0.25]], "relaxed_in": "r²SCAN", "starting_structure": "a calculated one from the Alexandria database"}, "ground_state": {"method": "r²SCAN", "program": "our DFT code", "energy_above_hull_meV_per_atom": 0, "magnetic_order": "none"}, "notes_on_the_results": {"notes": ["Within 1.5 eV of the Fermi level the density of states, per eV and atom and averaged over about 0.1 eV, is highest (1.18) at the upper end of that range. Within 1.5 eV of the Fermi level it is lowest (0.44) at −0.25 eV.", "The rest of the states lies in shells that aren't named, such as most elements' outer s, or in no orbital, as between the atoms. At the Fermi level it is so large that the named shells are a poor description. Most metals' empty p shells aren't projected on, so their neighbours' counts and shares take in part of that weight."]}, "run_times": {"this_property": ["Our DFT code, r²SCAN single point with density of states, 2 runs (12 atoms, 6×6×6 k-mesh, 12×12×12 k-mesh for the density of states): 72 to 79 s each on 16 vCPUs (AMD EPYC).", "Of these, the runs added for the analysis of the shells (methods run: r²SCAN) used 19 vCPU-minutes.", "Of these, the runs added for the analysis of the Fermi level (methods run: r²SCAN) used 21 vCPU-minutes.", "A calculation may also rest on runs that weren't added for it."]}}